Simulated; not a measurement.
{"formula": "ScF3", "space_group": "Pm-3m", "property": "surface energy and band edges", "of": {"face": "(1 0 0)", "termination": "half a plane of F, with ScF2 at 2.02 Å beneath it as cut"}, "method": {"name": "r²SCAN on a slab, with HSE06 for the band edges that are marked so", "program": "dft", "known_error": "In our tests on ten faces, ionisation energies were on average 0.4 eV off in HSE06 and 0.8 in r²SCAN, and up to 1.1 and 1.7 too low (MgO), and seven faces' affinities 0.3 and 0.4 eV off on average, and up to 0.9 and 1.2; the surface energy is untested."}, "notes": ["The band edges are the crystal's own, and leave out the face's states in the gap.", "The cut leaves half of one plane on each side, and a face that ends in a whole plane can have very different values.", "The cut breaks 6.2 Sc–F (2.02 Å) bonds per nm², for the two new faces together.", "The slab is bare and stoichiometric. A learned potential (PET-OMat) chose its cut and starting positions, from which r²SCAN relaxed it, with its middle held. A reconstruction may have been missed.", "The remaining notes are on the crystal's structure and ground state.", "The gap of a halide in r²SCAN is typically 25 to 35% too narrow, by our tests."], "caution": "Some of these results are doubtful; see the notes after them.", "values": {"surface_energy_J_per_m2": 0.69, "ionisation_energy_eV": 10.98, "electron_affinity_eV": 4.0, "ionisation_energy_hse06_eV": 12.2, "electron_affinity_hse06_eV": 3.4, "gap_at_face_eV": 5.93, "filled_surface_states_above_valence_top_eV": 1.05, "tensile_surface_stress_averaged_over_directions_N_per_m": 0.4, "outer_atoms_move_out_from_slab_middle_A": {"F": 0.02}}, "structure": {"cell": {"a": 4.03}, "sites": [["Sc", "1a", 0, 0, 0], ["F", "3d", 0.5, 0, 0]], "relaxed_in": "r²SCAN", "starting_structure": "a calculated one from the Materials Project", "slab": {"atoms": 48, "thickness_A": 24.2, "surface_cell": {"a": 5.7, "b": 5.7, "gamma": 90.0}}}, "ground_state": {"method": "r²SCAN", "program": "dft", "energy_above_hull_meV_per_atom": 0, "magnetic_order": "none"}, "notes_on_the_results": {"notes": ["The gap is wider than any in our tests, so the band edges may be off by more than in those.", "The surface stress isn't converged with thickness: a thinner slab gives 0.7 N/m.", "The remaining notes are on the crystal's structure and ground state.", "The crystal's relaxation began in space group R32 with 4 atoms in the primitive cell, and ended within 0.03 Å of the higher symmetry of space group Pm-3m."]}, "run_times": {"this_property": ["The learned potential PET-OMat, first guess at the structure, which DFT may not use (4 atoms): 5 s on 4 vCPUs (AMD EPYC).", "The learned potential PET-OMat, screening and relaxations of candidate slabs, 3 runs (at most 128 atoms): from 39 s (1 face) to 2.9 min (7 faces) on 16 vCPUs, summing to 4.8 min.", "r²SCAN relaxation in a fixed cell, 4 runs (cell with vacuum): from 8 s (32 atoms, 9 k-points, 5 steps) to 56 s (56 atoms, 6 k-points, 12 steps) on 16 vCPUs (Intel Xeon), summing to 92 s.", "r²SCAN relaxation in a fixed cell (20 atoms, 12 k-points, cell with vacuum, 4 steps): 22 s on 4 vCPUs (Intel Xeon).", "r²SCAN single point, 8 runs: from 4 s (4 atoms, 180 k-points) to 23 s (28 atoms, 20 k-points, cell with vacuum) on 4 vCPUs (Intel Xeon), summing to 1.7 min.", "r²SCAN single point, 2 runs (cell with vacuum): 20 s (56 atoms, 12 k-points) and 24 s (48 atoms, 16 k-points) on 16 vCPUs (Intel Xeon).", "r²SCAN single point with band energies, 2 runs (cell with vacuum): 23 s (48 atoms, 16 k-points, bands at 17 k-points) and 43 s (28 atoms, 20 k-points, bands at 33 k-points) on 16 vCPUs (Intel Xeon).", "r²SCAN single point with band energies (4 atoms, 5×5×5 k-mesh, bands at 1 k-point): 3 s on 4 vCPUs (Intel Xeon).", "HSE06 single point with band energies (4 atoms, 5×5×5 k-mesh, bands at 1 k-point): 4 s on 16 vCPUs (Intel Xeon).", "HSE06 single point, 2 runs (9 k-points, cell with vacuum): 17 s (20 atoms) and 22 s (32 atoms) on 16 vCPUs (Intel Xeon).", "Together these used 2.5 vCPU-hours.", "These runs were for 3 cuts of its faces together."]}}